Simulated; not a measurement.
{"formula": "TiCoPtAl", "space_group": "F-43m", "property": "optical response and colour of a metal", "method": {"name": "r²SCAN", "program": "dft", "known_error": "In our tests on 21 metals, its reflectance near 633 nm missed the measured one by 4 percentage points in the median, but by 19 to 28 in copper, TiN and AuAl₂, and in an earlier test by 38 in VN."}, "notes": ["The spectrum is that of independent particles, without local fields or spin–orbit coupling. The free electrons' damping isn't calculated, but taken as 0.1 eV. The transitions between bands are smeared by 0.1 eV, and their lifetimes, which would smooth peaks and dips, are left out.", "A reflectance is a flat surface's at normal incidence, and the colour is that of its mirror reflection in daylight. They and ε are means over polarisations. The film is free-standing and has that mean ε, and the sunlight is AM1.5G. The sphere is far smaller than the wavelength, and a value for a range is a mean over photon energy. The dip is the lowest clear local minimum from 390 to 750 nm, and its place is only rough.", "These are the figures of the magnetic order that is given, and can change much with that order. The plasma energy and colour can be far off if the moments are false.", "The lowest plasmon is taken as the first energy at which ε₁ rises through zero with an ε₂ under 2, or under 5 if that zero is sharp. The strongest peak of energy loss can lie far higher. Over 8 eV ε₁ often grazes zero, so the plasmon can be many eV wide, and another zero could have counted. Its energy hasn't been tested against measurement.", "The remaining notes are on the crystal's structure and ground state.", "r²SCAN can give a metal moments that are too large, or that the real one lacks, and can choose the wrong order."], "caution": "The crystal's structure or ground state is in some doubt; see the notes after the results.", "values": {"unscreened_plasma_energy_of_free_electrons_eV": 1.75, "lowest_plasmon_eV": 17.31, "interband_onset_eV": 0.73, "reflectance_percent": {"450 nm": 49, "550 nm": 53, "633 nm": 48, "650 nm": 48}, "permittivity_at_633_nm": {"ε1": 20, "ε2": 17}, "dip_in_reflectance": {"wavelength_nm": 440, "reflectance_percent": 48}, "interband_ε2": {"0.5 eV": 0.08, "0.75 eV": 1.3, "1 eV": 17, "1.25 eV": 28, "1.5 eV": 14, "2 eV": 18, "3 eV": 21, "5 eV": 9.4}, "colour_CIELAB": {"L*": 77, "a*": -5, "b*": 1, "C*": 5}, "sunlight_absorbed_by_an_opaque_piece_percent": 50, "daylight_through_a_10_nm_film_percent": 17, "absorption_of_a_small_sphere_in_water_um2_per_um3": {"400 to 700 nm": 8.1, "700 to 1350 nm": 2.9}, "mean_interband_ε2_from_800_to_2500_nm": 13}, "structure": {"cell": {"a": 6.067}, "sites": [["Ti", "4a", 0, 0, 0], ["Co", "4c", 0.25, 0.25, 0.25], ["Pt", "4d", 0.75, 0.75, 0.75], ["Al", "4b", 0.5, 0.5, 0.5]], "relaxed_in": "r²SCAN", "starting_structure": "a calculated one from the Open Quantum Materials Database"}, "ground_state": {"method": "r²SCAN", "program": "dft", "energy_above_hull_meV_per_atom": 0, "magnetic_order": "ferromagnetic", "kind_of_order_is_decided_in_this_method": false}, "notes_on_the_results": {"notes": ["The mean ε₁ first rises through zero at 0.32 eV, but with an ε₂ of 8.5 that is too damped to count as a plasmon. The lowest zero that is sharp, or has little loss, is the plasmon at 17.31 eV.", "Up to 8 eV, the mean ε₂ of the transitions between bands has local peaks of 29 at 1.2 eV, 27 at 2.4 eV and 11 at 6.2 eV. It first reaches 1 at 0.73 eV. A clear window, in which it stays under 1 just above the plasmon, is looked for only where the plasmon lies under 5 eV.", "Between 0.5 and 5 eV, a small sphere of it in water absorbs with its most prominent peak at 4.56 eV, where its cross-section for each volume is 53 μm² per μm³ and ε is −0.89 + 8.4i. The sphere's plasmon needs ε₁ near −3.5 and a small ε₂.", "The remaining notes are on the crystal's structure and ground state.", "The magnetic order is undecided, since the lowest states are too close to rank with confidence.", "The gap depends on the order: in r²SCAN and on the same k-points, another state, with opposed spins and no net moment, has a gap of 0.21 eV."]}, "run_times": {"this_property": ["r²SCAN single point with independent-particle optics (4 atoms, 16×16×16 k-mesh, 61 bands, k·p interpolation between the k-points, spin-polarised): 91 s on 4 vCPUs (Intel Xeon)."]}}